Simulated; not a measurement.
{"formula": "Nb2Se", "space_group": "C2/m", "property": "electron–phonon coupling and superconductivity", "method": {"name": "Harmonic phonons and their coupling to the electrons by linear response in r²SCAN, without spin–orbit coupling, and then the isotropic Eliashberg equations, with an assumed μ* of 0.13, the conventional value (arXiv:cond-mat/9604124), which we take at the phonons' root mean square energy", "program": "dft", "known_error": "In our tests on 39 superconductors it gave 0.3 to 5.5 times the measured transition temperature, and typically 1.3 times, on 20 its λ was typically 1.5 times the value inferred from experiment, and a few metals that hardly superconduct, or don't, got transitions of up to 12 K."}, "notes": ["The mesh of phonons stands for a supercell 11 Å wide. The electrons' smearing of 0.4 eV, with which the phonons were calculated, can hide a weak charge-density wave. For the sums over the Fermi surface, the phonons and their coupling were interpolated onto a much denser mesh.", "Our own script gets the gap at 0 K, which is Δ and not 2Δ, from the isotropic transition by Mitrović's fit, the coherence length from that gap, and the penetration depth from λ and the plasma energy, as means over directions for a crystal without defects."], "structure": {"cell": {"a": 14.044, "b": 3.434, "c": 9.35, "beta": 92.42}, "sites": [["Nb", "4i", 0.0849, 0, 0.3978], ["Nb", "4i", 0.2172, 0, 0.1221], ["Nb", "4i", 0.2565, 0, 0.6229], ["Nb", "4i", 0.4141, 0, 0.3546], ["Se", "4i", 0.1401, 0, 0.8594], ["Se", "4i", 0.4235, 0, 0.8148]], "relaxed_in": "r²SCAN", "starting_structure": "a measured one from the Crystallography Open Database"}, "values": {"electron_phonon_coupling_lambda": 0.61, "lambda_by_the_element_that_moves": {"Nb": 0.4, "Se": 0.2}, "three_lowest_branches_share_of_lambda_percent": 16, "most_strongly_coupled_share_of_the_zone_that_gives_half_of_lambda_percent": 43, "superconducting_temperature_K": 3.1, "superconducting_temperature_at_other_mu_star_K": {"0.10": 4.5, "0.16": 2.0}, "superconducting_temperature_anisotropic_K": 3.4, "superconducting_temperature_by_mcmillans_formula_K": 3.4, "superconducting_temperature_by_allen_and_dynes_formula_K": 3.5, "superconducting_gap_meV": 0.47, "gap_spread_percent": 47, "london_penetration_depth_nm": 100, "coherence_length_nm": 79, "sommerfeld_coefficient_with_phonon_enhancement_mJ_per_K2_per_mol_of_formula_units": 6.0, "states_of_both_spins_at_fermi_level_per_eV_per_atom": 0.52, "plasma_energy_eV": 2.5, "root_mean_square_fermi_speed_1e6_m_per_s": 0.29, "coupling_weighted_logarithmic_mean_phonon_energy_meV": 17, "coupling_weighted_root_mean_square_phonon_energy_meV": 19, "lambda_times_mean_square_phonon_energy_meV2": 230, "phonon_energy_below_which_half_of_lambda_lies_meV": 18, "highest_phonon_energy_meV": 32}, "ground_state": {"method": "r²SCAN", "program": "dft", "energy_above_hull_meV_per_atom": 0, "magnetic_order": "none"}, "notes_on_the_results": {"notes": ["The anisotropic transition temperature is from equations that let the gap vary over the Fermi surface, and follow the density of states away from the Fermi level. At a quarter of that temperature, the middle 90% of the states at the Fermi level have gaps of 0.40 to 0.63 meV, a spread of 47% of their mean.", "With an eighth of the points on the mesh for the Fermi surface, λ comes out 4% lower, and the transition 0.4 K lower. The full mesh's density of states is within 3% of the converged one. The phonons' own mesh wasn't refined. At q = (0.5, 0.5, 0), q = (0.5, 0.5, −0.5), q = (1, 0, 0) and q = (1, 0, −0.5) in the reciprocal axes of the cell that is given, where a distortion would double the primitive cell, the phonons are merely interpolated, so an instability there could be missed."]}, "run_times": {"this_property": ["r²SCAN single point, 2 runs (12 atoms): 9 s (40 k-points) and 42 s (432 k-points) on 4 vCPUs (Intel Xeon 6975P-C).", "r²SCAN relaxation (12 atoms, 180 k-points, 4 steps): 36 s on 4 vCPUs (Intel Xeon 6975P-C).", "r²SCAN DFPT electron–phonon coupling with its ground state, Boltzmann resistivity and Eliashberg equations (12 atoms, 270 k-points, 10-point q-mesh, 5,120-point fine k- and q-mesh): 3.1 h on 60 vCPUs (AMD EPYC).", "Together these used 185 vCPU-hours."]}}